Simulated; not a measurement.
{"film": "amorphous In–Zn oxide (In:Zn = 1:2)", "defect": "one added H", "method": "Plane-wave PAW DFT in VASP 6.6.1, with the potentials In_d, Ga_d_GW, Zn, O and H, at 450 eV, in a periodic amorphous cell of about 72 metal atoms, made self-consistent at the one k-point (¼, ¼, ¼). Each run begins with a rough one in PBEsol, which in a charged cell gives a BRMIX warning, as it starts from neutral atoms. Every run is a single point at a structure that r²SCAN relaxed in our DFT code, in a cell that a learned potential had quenched. A defect's structure is a minimum from a search about one site. It needn't be the lowest there, nor its charge the stable one. The cell has one defect for about 100 O, and a uniform background cancels any charge. Its O are matched to the perfect film's by the least movement, which also names any vacant site, and a distance from the defect is from the nearest of that site and its H. r²SCAN and LAK are meta-GGAs, and HSE06 is a screened hybrid. A hyperfine coupling, as ESR or ENDOR sees it, is between the cell's one unpaired electron and a nucleus, with the atoms at rest, scalar relativity and no spin–orbit coupling. It has an isotropic (Fermi contact) part and a dipolar one, and its principal values include both. The core's polarisation is included for O, and left out for the metals. The nuclear g-factors are 5.586 for ¹H, −0.758 for ¹⁷O, 1.231 for ¹¹⁵In, 1.344 for ⁶⁹Ga and 0.350 for ⁶⁷Zn, from PySCF's table. An atom's spin is that within its own sphere, so the atoms' spins add up to less than one, and H's small sphere holds only about 37% of a neutral H atom's. The spread is the share of the atoms over which the spin lies, by the participation ratio of their spins' sizes. The pattern's standard deviation is that in field of all the ESR lines together, resolved splittings included, from the couplings of all the cell's In, Ga and H, taken as those isotopes, over all directions, at a g of 2 and in a much greater field. It isn't one line's width, and where one nucleus gives most of it, ESR may see separate lines. In, Ga and Zn count as bonded to O within 2.65, 2.35 and 2.5 Å, and to H within 2.45, 2.2 and 2.25, and H to O within 1.3.", "film's_making": "The film is modelled by 7 cubic, periodic and stoichiometric cells of 156 atoms, with no surface and no hydrogen of their own. A learned potential cooled each from a melt, at 10 K/ps from 1,900 to 700 K, at no pressure. 1 more of this film's cells was dropped for beginning to crystallise. r²SCAN relaxed the cells to zero pressure, though a cube keeps a shear stress of about 1 GPa, and aged them: it put a vacancy (neutral, and +2) or a proton at each O, or a hydride beside each metal atom, relaxed, undid that and relaxed again, and kept any form that was over 0.04 eV lower with no O–O or metal–metal bond. A wider search can still find lower ones. A sputtered or ALD film isn't made so, and its structure may differ.", "known_errors": "Such a form is almost never the stable one, and many sites have none. Of about 2,100, 99% lay over the mean of the two neighbouring charges in HSE06, and a neutral H atom by 1.7 to 3.2 eV. In eight small radicals in r²SCAN, each element's largest principal values were on average within 3% of those of PySCF with all electrons. In another, whose spin lies in a p orbital of O, r²SCAN's isotropic part there was 50% too large, and HSE06's 4%. At a Zn with spin in its d shell, the core's term that is left out can exceed the isotropic coupling. In six defects' cells in r²SCAN, four k-points moved the largest isotropic coupling by at most 3%, though in three the gap closed, so a larger cell, which wasn't tried, might not hold the electron so. LAK's and HSE06's values are at r²SCAN's structure, and would differ at their own. No second code has repeated a film.", "lab_check": "Against the largest principal values at ten nuclei, of interstitial Zn in ZnSe, H in CaF₂, muonium in MgO and the radicals ZnH, GaO and InO, HSE06's median miss was 5%, with eight within 30%, which passes our bars of 15% and three quarters. r²SCAN's was 5%, and LAK's 6%. But the only Ga and In among them, in GaO and InO, were 46 and 68% too small in HSE06, 30 and 44% in r²SCAN, and 10 and 12% in LAK. We found no measured coupling of a vacancy, or in a film.", "series": "Hyperfine couplings: added H atoms in amorphous In–Zn oxide (In:Zn = 1:2)", "cell": {"name": "cell 4, site 88", "atoms_with_no_defect": "In24 Zn48 O84", "side_Å": 12.48, "film's_density_g/cm³": 6.17}, "charge": "0", "hydrogen_is": "H on metal", "about_this_form": ["This form is a minimum in r²SCAN, but not in HSE06. Relaxing it in HSE06 in our DFT code led to another structure, with a move of 2.3 Å and a formation energy about 2.1 eV lower, whose highest electron lies in the conduction band. All values here, HSE06's included, are at r²SCAN's structure."], "electrons": "one fewer than O²⁻, OH⁻, H⁻ and H₂ need, as with a neutral H atom or a hole on O", "spin's_spread": {"r²SCAN": 0.026, "LAK": 0.027, "HSE06": 0.024}, "atom_with_the_most_spin_in_its_sphere": {"r²SCAN": "H 156", "LAK": "H 156", "HSE06": "H 156"}, "nuclei,_which_are_any_H_and_the_atoms_with_the_most_spin_or_contact_density": [{"nucleus": "¹H of atom 156", "neighbours_(and_how_many_O_each_metal_has)": "Zn at 2.16 Å (5 O); nearest O at 2.24 and 2.46 Å", "spin_in_s,_p_and_d": {"r²SCAN": "0.309 0.001 0.000", "LAK": "0.311 0.001 0.000", "HSE06": "0.319 0.000 0.000"}, "isotropic_coupling_MHz": {"r²SCAN": 1184, "LAK": 1186, "HSE06": 1210}, "principal_values_MHz": {"r²SCAN": [1178, 1185, 1188], "LAK": [1180, 1187, 1189], "HSE06": [1205, 1212, 1214]}}, {"nucleus": "¹⁷O of atom 113", "neighbours_(and_how_many_O_each_metal_has)": "Zn at 1.90 Å (4 O), In at 2.06 Å (5 O), In at 2.10 Å (5 O); H at 2.24 Å", "from_the_defect_Å": 2.24, "in_the_perfect_film": "Zn at 1.93 Å (4 O), In at 2.08 Å (6 O), In at 2.10 Å (5 O)", "moved_from_there_Å": 0.24, "spin_in_s,_p_and_d": {"r²SCAN": "0.007 0.072 0.000", "LAK": "0.007 0.080 0.000", "HSE06": "0.007 0.068 0.000"}, "isotropic_coupling_MHz": {"r²SCAN": -58.3, "LAK": -62.7, "HSE06": -57.2}, "principal_values_MHz": {"r²SCAN": [-43.6, -44.5, -86.7], "LAK": [-47.6, -48.3, -92.3], "HSE06": [-43.0, -43.9, -84.9]}}, {"nucleus": "¹⁷O of atom 132", "neighbours_(and_how_many_O_each_metal_has)": "Zn at 2.03 Å (5 O), In at 2.15 Å (6 O), Zn at 2.17 Å (5 O), In at 2.20 Å (5 O)", "from_the_defect_Å": 2.46, "in_the_perfect_film": "Zn at 2.03 Å (5 O), In at 2.14 Å (6 O), Zn at 2.15 Å (4 O), In at 2.19 Å (5 O)", "moved_from_there_Å": 0.06, "spin_in_s,_p_and_d": {"r²SCAN": "0.002 0.072 0.000", "LAK": "0.002 0.077 0.000", "HSE06": "0.002 0.068 0.000"}, "isotropic_coupling_MHz": {"r²SCAN": -14.3, "HSE06": -13.6}, "principal_values_MHz": {"r²SCAN": [-0.3, -0.5, -42.1], "LAK": [-4.6, -4.8, -46.7], "HSE06": [-0.3, -0.4, -40.1]}}, {"nucleus": "⁶⁷Zn of atom 61", "neighbours": "O at 1.96, 1.99, 2.03, 2.11 and 2.20 Å; H at 2.16 Å; nearest metal In at 2.94 Å", "from_the_defect_Å": 2.16, "in_the_perfect_film": "O at 1.95, 2.00, 2.03, 2.10 and 2.18 Å; nearest metal Zn at 2.93 Å", "moved_from_there_Å": 0.02, "spin_in_s,_p_and_d": {"r²SCAN": "-0.006 -0.004 0.020", "LAK": "-0.006 -0.004 0.020", "HSE06": "-0.005 -0.003 0.016"}, "isotropic_coupling_MHz": {"r²SCAN": -26.1, "LAK": -23.9, "HSE06": -22.4}, "principal_values_MHz": {"r²SCAN": [-21.8, -26.9, -29.6], "LAK": [-19.4, -24.8, -27.6], "HSE06": [-18.4, -23.5, -25.4]}}, {"nucleus": "⁶⁷Zn of atom 35", "from_the_defect_Å": 3.83, "in_the_perfect_film": "O at 1.90, 1.93, 1.99 and 2.06 Å; nearest metal Zn at 2.55 Å", "moved_from_there_Å": 0.06, "spin_in_s,_p_and_d": {"r²SCAN": "0.002 0.003 0.003", "LAK": "0.002 0.003 0.003", "HSE06": "0.002 0.003 0.002"}, "isotropic_coupling_MHz": {"r²SCAN": 7.2, "LAK": 6.5, "HSE06": 6.2}, "principal_values_MHz": {"r²SCAN": [6.1, 6.4, 9.0], "LAK": [5.3, 5.6, 8.5], "HSE06": [5.3, 5.5, 7.7]}}, {"nucleus": "¹¹⁵In of atom 6", "neighbours": "O at 2.09, 2.10, 2.12, 2.15 and 2.20 Å; nearest metal Zn at 2.87 Å", "from_the_defect_Å": 2.54, "in_the_perfect_film": "O at 2.09, 2.09, 2.13, 2.17 and 2.19 Å; nearest metal Zn at 2.87 Å", "moved_from_there_Å": 0.06, "spin_in_s,_p_and_d": {"r²SCAN": "-0.004 -0.004 0.002", "LAK": "-0.004 -0.004 0.002", "HSE06": "-0.004 -0.003 0.002"}, "isotropic_coupling_MHz": {"r²SCAN": -110, "LAK": -97, "HSE06": -105}, "principal_values_MHz": {"r²SCAN": [-107, -111, -113], "LAK": [-94, -98, -100], "HSE06": [-101, -105, -107]}}, {"nucleus": "¹¹⁵In of atom 3", "neighbours": "O at 2.06, 2.09, 2.10, 2.10 and 2.32 Å; nearest metal Zn at 2.85 Å", "from_the_defect_Å": 2.62, "in_the_perfect_film": "O at 2.06, 2.09, 2.10, 2.10 and 2.29 Å; nearest metal Zn at 2.86 Å", "moved_from_there_Å": 0.03, "spin_in_s,_p_and_d": {"r²SCAN": "-0.003 -0.003 0.001", "LAK": "-0.003 -0.004 0.001", "HSE06": "-0.003 -0.003 0.001"}, "isotropic_coupling_MHz": {"r²SCAN": -73.7, "LAK": -74.5, "HSE06": -68.5}, "principal_values_MHz": {"r²SCAN": [-72.8, -73.9, -74.4], "LAK": [-73.1, -74.5, -76.0], "HSE06": [-67.8, -68.4, -69.4]}}, {"nucleus": "¹¹⁵In of atom 15", "neighbours": "O at 2.06, 2.08, 2.15, 2.18 and 2.40 Å; nearest metal Zn at 3.03 Å", "from_the_defect_Å": 3.04, "in_the_perfect_film": "O at 2.08, 2.08, 2.16, 2.17, 2.58 and 2.59 Å; nearest metal Zn at 3.09 Å", "moved_from_there_Å": 0.18, "spin_in_s,_p_and_d": {"r²SCAN": "-0.001 -0.001 0.000", "LAK": "-0.002 -0.002 0.000", "HSE06": "-0.001 -0.001 0.000"}, "isotropic_coupling_MHz": {"r²SCAN": -41.5, "LAK": -45.3, "HSE06": -35.4}, "principal_values_MHz": {"r²SCAN": [-40.4, -41.1, -43.0], "LAK": [-44.0, -44.9, -47.1], "HSE06": [-34.5, -35.1, -36.6]}}], "ESR_pattern's_standard_deviation_mT": {"whole": {"r²SCAN": 26.1, "LAK": 25.7, "HSE06": 25.9}, "without_the_nucleus_that_adds_most": {"r²SCAN": 15.3, "LAK": 14.5, "HSE06": 14.3}}, "run_times": ["r²SCAN single point with spin, and hyperfine couplings, in VASP (157 atoms): 2,079 s on 16 vCPUs (AMD EPYC).", "LAK single point with spin, and hyperfine couplings, in VASP (157 atoms): 2,854 s on 16 vCPUs (AMD EPYC).", "HSE06 single point with spin, and hyperfine couplings, in VASP (157 atoms): 3,661 s on 32 vCPUs (AMD EPYC)."]}